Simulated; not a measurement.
{"formula": "Hf3PN", "space_group": "Cmcm", "property": "relaxed structure and formation energy", "method": {"name": "r²SCAN", "program": "dft", "known_error": "On compounds other than oxides and halides in our tests, it missed measured formation enthalpies by 0.06 eV per atom and volumes by 1.6% on average. Its competing phases and elements may have used any of our builds. Put on one zero, their energies agreed within 0.13 meV per atom in nine of ten, but about one magnetic run in fifty ended in another state."}, "notes": ["A learned potential took the relaxation's first steps, and DFT finished it. No distortion of lower symmetry was looked for, except any that an order of spins or orbitals brings, so the crystal may be unstable against one.", "The values with spin–orbit coupling rest on a further run, with no atom moved. All the others leave it out.", "The hull is built from a list of measured and predicted phases of these elements, in the same method. Most of those were relaxed by a learned potential and then loosely by DFT, which in a few left the potential's cell as it was.", "In our tests the cohesive energies of 22 transition metals missed by 0.4 eV per atom on average, and a compound carries its elements' errors in proportion.", "The states at the Fermi level are averaged over about 0.1 eV.", "A label such as Hf1 counts that element's sites, in the structure's order.", "The formation energy is relative to hcp Hf, black P (measured enthalpies usually start from red P or else from white P, which lies higher) and N₂ molecules.", "Our list of phases has no other structure of this formula, so none was compared."], "structure": {"cell": {"a": 3.375, "b": 10.967, "c": 8.293}, "sites": [["Hf", "4c", 0, 0.0629, 0.25], ["Hf", "8f", 0, 0.3639, 0.0586], ["P", "4c", 0, 0.7425, 0.25], ["N", "4a", 0, 0, 0]], "relaxed_in": "r²SCAN", "before_relaxation": {"source": "a calculated one, made by putting other elements into a structure from the Materials Project or the Crystallography Open Database and relaxing it with the learned potential PET-OMat", "space_group": "Cmcm", "cell": {"a": 3.393, "b": 10.897, "c": 8.356}, "sites": [["Hf", "4c", 0, 0.0619, 0.25], ["Hf", "8f", 0, 0.3649, 0.0582], ["P", "4c", 0, 0.7435, 0.25], ["N", "4a", 0, 0, 0]]}}, "values": {"formation_energy_eV_per_atom": -1.467, "energy_above_hull_meV_per_atom": 0, "cohesive_energy_eV_per_atom": 6.92, "band_gap_eV": 0.0, "states_at_fermi_level_per_eV_per_atom": 0.26, "unenhanced_sommerfeld_coefficient_mJ_per_K2_per_mol_of_atoms": 0.61, "density_g_per_cm3": 12.56, "volume_Å3_per_atom": 15.35, "magnetic_order": "none", "formation_energy_with_spin_orbit_eV_per_atom": -1.47, "band_gap_with_spin_orbit_eV": 0.0, "states_at_fermi_level_with_spin_orbit_per_eV_per_atom": 0.26, "dimensions_of_bonding": 3, "is_polar": false, "nearest_neighbours_Å": {"Hf–N": 2.19, "Hf–P": 2.59}, "neighbours": {"Hf1": "2 N at 2.19 Å (143° apart), 2 P at 2.59 Å and 12 Hf at 3.17 to 3.66 Å", "Hf2": "2 N at 2.30 Å (94° apart), 3 P (2 at 2.67 and 1 at 2.81 Å) and 11 Hf at 3.14 to 3.66 Å", "P": "8 Hf (2 at 2.59, 4 at 2.67 and 2 at 2.81 Å)", "N": "6 Hf (2 at 2.19 and 4 at 2.30 Å)"}, "lowest_mixture_of_other_formulas": [{"formula": "Hf3N2", "space_group": "R-3m", "share_of_atoms": 0.5, "formation_energy_eV_per_atom": -1.608, "structure_is_from": "the Materials Project"}, {"formula": "Hf3P2", "space_group": "Pnma", "share_of_atoms": 0.5, "formation_energy_eV_per_atom": -1.26, "structure_is_from": "the Materials Project"}], "energy_above_that_mixture_meV_per_atom": -33}, "notes_on_the_results": {"notes": ["Through its 2 P and 2 N, Hf1 shares edges with 6 Hf, and corners with 12 Hf (Hf–N/P–Hf 81 to 180°). Through its 3 P and 2 N, Hf2 shares edges with 9 Hf, and corners with 13 Hf (Hf–N/P–Hf 90 to 180°).", "The relaxed crystal is itself among the listed phases, one from Alexandria.", "No lower state came from starting with parallel spins.", "Its electrons could fill whole bands, but these overlap the next by at least 1.35 eV."]}, "run_times": {"relaxation_and_ground_state": ["The learned potential PET-MAD, first guess at the structure, which DFT may not use (10 atoms): 11 s on 4 vCPUs (AMD EPYC).", "r²SCAN single point, 5 runs (10 atoms): from 10 s (288 k-points, light settings) to 20 s (600 k-points) on 4 vCPUs, summing to 78 s.", "r²SCAN relaxation (10 atoms, 288 k-points, 5 steps): 34 s on 4 vCPUs (Intel Xeon Platinum 8488C).", "r²SCAN single point with band energies (10 atoms, 288 k-points, bands at 238 k-points): 26 s on 4 vCPUs (Intel Xeon 6975P-C).", "r²SCAN single point with density of states (10 atoms, 144 k-points, 1,152-point k-mesh for the density of states): 21 s on 4 vCPUs (Intel Xeon 6975P-C).", "r²SCAN+SOC single point with density of states (10 atoms, 144 k-points, 1,152-point k-mesh for the density of states): 3.1 min on 4 vCPUs (Intel Xeon Platinum 8223CL).", "Together these used 24 vCPU-minutes."]}}